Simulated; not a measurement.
{"formula": "RbAu(N3)4", "space_group": "C2/c", "property": "orbital make-up of the electronic states", "method": {"name": "r²SCAN, with Löwdin's projections of the states", "program": "our DFT code", "known_error": "In our tests on 61 crystals, our DFT code and VASP agreed within 0.05 eV on a centre and 1 point on a share nine times in ten, but another choice of orbitals often changes a share by 10 to 60% of itself, and typically moves a centre by 0.1 eV, or by 0.3 for an early metal's d and 0.7 for a metal's p."}, "notes": ["Our DFT code projects the states on free atoms' orbitals, made orthogonal by Löwdin's method, and our own script averages over energy, so counts and shares are approximate.", "A shell's centre is the mean energy of the middle 80% of its filled states, over all its element's atoms, and its marks are the means around their 10% and 90% points. Its count includes its share of the bonds, so a formally empty shell has one too.", "What a shell has below the lowest energy that is counted, as in the 2s bands of N, O and F, is left out, so its count can be short.", "Energies are from the valence-band top, and states are counted down to −12 eV, or −17 for Rb 4p. A shell may have gaps between its marks, so its centre is a mean and needn't be a level. Weight in a distant band can pull a mark far out, and the centre too.", "The shares of the highest filled and the lowest empty state are means over any states that are degenerate with them. Those within 0.3 eV can differ, since a flatter band nearby can outweigh that state.", "The rest of the states lies in shells that aren't named, such as most elements' outer s, or in no orbital, as between the atoms. Most metals' empty p shells aren't projected on, so their neighbours' counts and shares take in part of that weight.", "These states are calculated without spin–orbit coupling, which would split Au 5d and Rb 4p.", "The remaining notes are on the crystal's structure and ground state.", "r²SCAN makes azides too stable beside N₂. So an azide can seem stable though the real one would release energy by giving off N₂.", "The gap in r²SCAN is typically 20 to 30% too narrow, by our tests."], "structure": {"cell": {"a": 10.634, "b": 10.64, "c": 7.992, "beta": 90.81}, "sites": [["Rb", "4e", 0, 0.0803, 0.25], ["Au", "4e", 0, 0.4909, 0.25], ["N", "8f", 0.0954, 0.1813, 0.9171], ["N", "8f", 0.1095, 0.2809, 0.8664], ["N", "8f", 0.1203, 0.3471, 0.3164], ["N", "8f", 0.137, 0.3834, 0.8132], ["N", "8f", 0.1895, 0.1013, 0.5472], ["N", "8f", 0.217, 0.3771, 0.3865]], "relaxed_in": "r²SCAN", "starting_structure": "a calculated one from the Materials Project"}, "values": {"filled_shells": {"Rb 4p": {"electrons_per_atom": 6.0, "centre_eV": -9.06, "lower_mark_eV": -9.3, "upper_mark_eV": -8.4}, "Au 5d": {"electrons_per_atom": 9.1, "centre_eV": -4.0, "lower_mark_eV": -8.2, "upper_mark_eV": -2.0}, "N 2p": {"electrons_per_atom": 3.2, "centre_eV": -4.65, "lower_mark_eV": -7.9, "upper_mark_eV": -0.4}}, "shares_within_0.3_eV_of_the_valence_band_top_percent": {"N 2p": 89, "Au 5d": 10, "the rest": 1}, "shares_within_0.3_eV_of_the_conduction_band_bottom_percent": {"N 2p": 66, "Au 5d": 25, "the rest": 9}, "shares_of_the_highest_filled_state_percent": {"N 2p": 89, "Au 5d": 10, "the rest": 1}, "shares_of_the_lowest_empty_state_percent": {"N 2p": 63, "Au 5d": 27, "the rest": 10}}, "ground_state": {"method": "r²SCAN", "program": "our DFT code", "energy_above_hull_meV_per_atom": 565, "magnetic_order": "none"}, "notes_on_the_results": {"notes": ["The highest energy at which Rb 4p holds most of the states is −8.95 eV, with no empty range between that and the next filled states."]}, "run_times": {"this_property": ["Our DFT code, r²SCAN single point with density of states (28 atoms, 4×4×4 k-mesh, 448-point k-mesh for the density of states): 44 s on 16 vCPUs (AMD EPYC)."]}}